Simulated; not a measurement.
{"material": "amorphous SiO₂/largely crystalline HfO₂ with an oxide layer of 75% Ac and 25% Y", "family": "dipole layers between amorphous silica and largely crystalline hafnia", "design": {"dopant": "Y", "codopant": "Ac", "share": 75}, "added_cations_1e14_per_cm2": {"Ac": 5.44, "Y": 1.81}, "method": "Learned potentials made this structure. NEP89 quenched the two films, and PET-MAD relaxed them, and then, with every mass set to 25 u, melted the middle of the stack at 5000 K, held it at 3200 K for 4.5 ps, cooled it to 1400 K in 9 ps and then to 100 K, and relaxed it. r²SCAN at 500 eV (PAW, Γ point, dipole correction) then relaxed it for up to 12 steps, towards 0.12 eV/Å. Atoms tagged 0 stayed where the potentials put them, and those tagged 2 moved as one body. The undoped stacks' and crystalline oxides' values were calculated beforehand in the DFT code, with the same PAW files. A threshold shift is the vacuum step of a blank, which is the same stack with a layer of HfO₂, less this stack's.", "check_against_measurements": "This method missed its check: for six elements, differences between mean shifts were 0.32 V off, where 0.25 was allowed and predicting no change gives 0.44. That supports a large change's direction, and not its size. The other quantities are unchecked. No measured shift was compared for Ac. Measured with Y alone, in other stacks: −0.14 V for 0.1 nm of its oxide, and −0.22 V for 0.7 nm (Zheng et al., IEEE Transactions on Electron Devices, 2022).", "limits": "There is no silicon channel, gate metal or fixed charge, and the layer was put at the interface by hand. The potentials have no explicit long-range electrostatics. PET-MAD's energies favour large dipoles more than r²SCAN's do, so it probably exaggerates differences between layers. The slab's free faces can set its gap. The melt's height is fixed by an assumed volume for each oxide, which the added thickness mostly repeats.", "note": "This is one small glass. Its step scatters from glass to glass by 0.6 to 1.2 V, depending on the layer, so only the mean of many is a prediction. A state's shares are as the DFT code divides it among the atoms, and another division would give other shares.", "zero_of_the_shifts": "The blank only adds HfO₂ to HfO₂, which should shift nothing, yet its vacuum step lies 0.26 ± 0.05 V from that of the stack with no layer, for an unknown cause. So the zero of these shifts is unsure by about that much, and those from the blank were mostly more negative than the measured ones.", "threshold_shift_of_all_cells_V": {"mean": -0.555, "standard_error": 0.07, "cells": 128, "mean_from_the_stack_with_no_layer": -0.291}, "r2SCAN": {"vacuum_step_hafnia_less_silica_eV": -1.442, "slab_gap_eV": 3.854, "highest_filled_state_shares": {"O": 0.93, "Si": 0.07, "Hf": 0.0, "Ac": 0.0, "Y": 0.0}, "lowest_empty_state_shares": {"O": 0.61, "Si": 0.04, "Hf": 0.07, "Ac": 0.28, "Y": 0.01}, "threshold_shift_V": 0.166, "largest_force_left_eV_per_angstrom": 0.101, "dopants": {"Ac": {"effective_coordination_number": 4.98, "oxygen_bond_angstrom": 2.484, "share_of_its_oxygens_on_Si": 0.58, "share_of_its_oxygens_on_Hf": 0.46}, "Y": {"effective_coordination_number": 6.33, "oxygen_bond_angstrom": 2.349, "share_of_its_oxygens_on_Si": 0.33, "share_of_its_oxygens_on_Hf": 0.58}}, "Si_O_Si_bridges": 39, "oxygens_on_one_Si": 17, "O_O_bonds": 0}, "structure_from_the_learned_potentials": {"cell_angstrom": [10.5, 10.5, 30.0], "elements": "O O O O O O Si O Si Si Si O O O O O Si Si Si O O O O O O Si Si Si O O O Si O O O O Si O O O O Si O O O O Si Si O O Si Si O O Si O O O O O Si Si Si Si O O O Si O O O Si O O Hf O O Hf Hf Hf O O O Hf O O O O Hf O O O Hf O O Hf O O O O Hf O Hf O O Hf O O O O O O Hf Hf Hf O Hf Hf O O O Hf Hf O Hf O O O Hf O Hf O O O O O O O O Hf Hf O O Hf O O O O O Ac O Ac Ac O O Y Ac Ac O Y O O Ac O", "tags": "01000110010010111010110110011101111010000110111101110000110000011010101022221112112112212212212122211122122221112211111112221112121121212122221111111111111111111111", "positions_angstrom": [[2.609, 7.785, 8.459], [7.553, 6.246, 16.98], [5.663, 5.964, 8.676], [4.306, 8.141, 6.51], [8.296, 1.01, 6.347], [7.371, 8.696, 11.982], [9.618, 0.702, 12.593], [8.242, 5.737, 7.67], [5.286, 4.387, 8.609], [8.945, 6.582, 16.208], [10.488, 8.053, 6.624], [6.395, 3.799, 7.6], [3.4, 3.842, 11.941], [2.153, 3.563, 5.89], [5.362, 3.744, 10.106], [1.228, 9.872, 9.569], [2.304, 5.052, 11.739], [8.825, 5.439, 6.184], [1.303, 8.183, 9.315], [3.838, 4.085, 7.947], [4.071, 1.197, 9.843], [6.83, 6.7, 14.145], [0.274, 1.742, 6.18], [9.929, 2.0, 13.524], [5.538, 10.25, 13.114], [6.728, 1.001, 6.677], [0.624, 3.317, 6.425], [4.764, 1.185, 13.525], [7.764, 6.926, 9.968], [10.089, 0.882, 11.067], [6.477, 1.127, 8.305], [5.434, 0.451, 9.322], [8.95, 8.192, 15.738], [6.334, 0.161, 10.622], [5.299, 2.218, 12.363], [6.797, 8.0, 7.694], [0.824, 3.66, 9.582], [1.538, 8.068, 6.106], [9.853, 0.628, 8.375], [2.889, 5.972, 6.435], [6.051, 10.086, 6.253], [6.289, 5.2, 13.986], [9.986, 3.697, 10.454], [4.785, 4.361, 5.53], [2.711, 1.015, 7.475], [1.71, 2.269, 9.81], [2.722, 1.382, 8.944], [10.188, 10.409, 9.764], [9.567, 6.902, 5.886], [1.764, 4.882, 10.211], [6.777, 10.187, 12.066], [8.45, 7.968, 10.979], [9.976, 4.324, 5.855], [4.895, 9.647, 8.575], [7.15, 6.618, 8.488], [6.222, 2.207, 5.693], [3.688, 7.703, 20.239], [1.341, 7.705, 10.827], [7.487, 4.775, 5.421], [0.604, 3.731, 7.979], [3.409, 4.463, 6.413], [5.507, 8.925, 7.256], [6.265, 3.812, 5.979], [4.976, 3.664, 11.682], [4.983, 5.202, 15.015], [0.049, 7.833, 8.276], [10.19, 9.823, 13.232], [2.859, 7.511, 6.875], [9.199, 9.171, 10.197], [9.984, 9.557, 6.275], [7.955, 0.645, 12.698], [9.77, 0.587, 6.768], [8.803, 3.655, 22.565], [1.81, 8.906, 22.572], [7.054, 10.32, 23.05], [3.554, 1.26, 24.579], [1.237, 1.843, 19.451], [5.282, 9.111, 20.26], [1.859, 3.508, 20.438], [5.305, 2.407, 24.153], [1.113, 7.679, 14.422], [7.382, 4.001, 14.299], [3.559, 8.951, 24.53], [3.299, 0.848, 18.924], [3.448, 4.912, 20.879], [1.807, 6.184, 22.762], [7.056, 6.51, 24.574], [0.258, 4.765, 20.89], [7.055, 5.069, 23.049], [1.806, 3.656, 22.567], [8.723, 4.535, 18.864], [5.308, 3.653, 22.566], [3.555, 10.319, 23.053], [10.232, 6.419, 17.213], [8.805, 8.904, 22.568], [9.756, 7.9, 13.921], [0.057, 6.51, 24.576], [5.304, 0.932, 22.764], [7.056, 1.261, 24.575], [1.773, 4.742, 18.798], [0.065, 0.622, 18.241], [3.107, 1.572, 17.106], [8.804, 2.407, 24.15], [3.557, 3.702, 24.524], [6.539, 2.496, 19.852], [1.808, 7.655, 24.154], [1.806, 0.934, 22.764], [0.055, 1.262, 24.577], [3.557, 6.508, 24.575], [6.163, 7.78, 19.015], [2.57, 3.887, 15.493], [4.94, 10.285, 18.702], [0.056, 10.321, 23.053], [3.556, 5.069, 23.048], [8.877, 9.27, 20.212], [9.832, 9.203, 18.391], [5.296, 3.814, 20.503], [3.27, 6.159, 19.016], [6.782, 5.188, 20.848], [0.152, 9.819, 20.923], [8.843, 7.128, 19.8], [5.306, 7.656, 24.15], [1.806, 2.407, 24.152], [0.055, 8.952, 24.528], [7.173, 6.094, 19.116], [3.466, 10.207, 20.877], [8.883, 0.838, 19.412], [8.805, 0.931, 22.762], [1.934, 8.831, 20.504], [5.304, 8.904, 22.565], [8.121, 2.591, 18.707], [7.056, 9.854, 20.865], [5.306, 6.181, 22.76], [3.72, 2.597, 19.859], [7.053, 8.953, 24.524], [3.815, 7.901, 14.491], [7.056, 3.704, 24.526], [1.312, 7.262, 19.332], [0.053, 3.703, 24.523], [0.055, 5.071, 23.049], [8.806, 7.656, 24.153], [8.806, 6.183, 22.762], [6.909, 2.67, 17.153], [10.349, 5.765, 19.231], [5.372, 1.697, 14.93], [9.569, 2.021, 17.118], [1.91, 9.832, 18.701], [9.31, 7.092, 12.063], [0.728, 10.421, 16.393], [7.864, 1.878, 15.219], [5.851, 4.82, 12.436], [4.603, 3.399, 16.728], [9.342, 4.545, 12.49], [1.157, 4.819, 12.895], [3.076, 6.345, 12.361], [2.664, 5.858, 14.607], [1.6, 1.792, 15.13], [2.631, 8.711, 12.629], [3.202, 0.796, 13.554], [0.987, 8.361, 17.116], [9.411, 5.951, 14.76], [3.229, 6.847, 17.13], [5.494, 7.649, 15.957], [5.121, 5.088, 18.736]]}, "structure_after_r2SCAN": {"cell_angstrom": [10.5, 10.5, 30.0], "elements": "O O O O O O Si O Si Si Si O O O O O Si Si Si O O O O O O Si Si Si O O O Si O O O O Si O O O O Si O O O O Si Si O O Si Si O O Si O O O O O Si Si Si Si O O O Si O O O Si O O Hf O O Hf Hf Hf O O O Hf O O O O Hf O O O Hf O O Hf O O O O Hf O Hf O O Hf O O O O O O Hf Hf Hf O Hf Hf O O O Hf Hf O Hf O O O Hf O Hf O O O O O O O O Hf Hf O O Hf O O O O O Ac O Ac Ac O O Y Ac Ac O Y O O Ac O", "tags": "01000110010010111010110110011101111010000110111101110000110000011010101022221112112112212212212122211122122221112211111112221112121121212122221111111111111111111111", "positions_angstrom": [[2.609, 7.785, 8.459], [7.56, 6.095, 16.788], [5.663, 5.964, 8.676], [4.306, 8.141, 6.51], [8.296, 1.01, 6.347], [7.332, 8.619, 11.91], [9.586, 0.676, 12.532], [8.242, 5.737, 7.67], [5.286, 4.387, 8.609], [8.929, 6.48, 16.007], [10.488, 8.053, 6.624], [6.395, 3.799, 7.6], [3.378, 3.762, 11.855], [2.153, 3.563, 5.89], [5.383, 3.695, 10.067], [1.223, 9.85, 9.547], [2.267, 4.973, 11.732], [8.825, 5.439, 6.184], [1.3, 8.171, 9.318], [3.838, 4.085, 7.947], [4.073, 1.195, 9.837], [6.82, 6.663, 14.044], [0.274, 1.742, 6.18], [9.864, 1.997, 13.426], [5.478, 10.152, 13.001], [6.728, 1.001, 6.677], [0.624, 3.317, 6.425], [4.739, 1.113, 13.421], [7.777, 6.886, 9.95], [10.069, 0.87, 11.02], [6.477, 1.127, 8.305], [5.431, 0.456, 9.31], [8.911, 8.105, 15.586], [6.347, 0.122, 10.576], [5.303, 2.16, 12.288], [6.797, 8.0, 7.694], [0.791, 3.63, 9.577], [1.538, 8.068, 6.106], [9.853, 0.628, 8.375], [2.889, 5.972, 6.435], [6.051, 10.086, 6.253], [6.249, 5.175, 13.918], [9.921, 3.623, 10.372], [4.785, 4.361, 5.53], [2.769, 1.065, 7.449], [1.696, 2.248, 9.792], [2.746, 1.428, 8.92], [10.188, 10.385, 9.743], [9.567, 6.902, 5.886], [1.718, 4.85, 10.198], [6.761, 10.11, 12.011], [8.465, 7.943, 10.939], [9.976, 4.324, 5.855], [4.895, 9.647, 8.575], [7.15, 6.618, 8.488], [6.222, 2.207, 5.693], [3.692, 7.553, 19.979], [1.341, 7.686, 10.817], [7.487, 4.775, 5.421], [0.604, 3.731, 7.979], [3.409, 4.463, 6.413], [5.507, 8.925, 7.256], [6.265, 3.812, 5.979], [4.956, 3.614, 11.636], [4.947, 5.171, 14.928], [0.049, 7.833, 8.276], [10.188, 9.815, 13.171], [2.859, 7.511, 6.875], [9.176, 9.159, 10.147], [9.984, 9.557, 6.275], [7.927, 0.559, 12.658], [9.77, 0.587, 6.768], [8.785, 3.469, 22.295], [1.792, 8.72, 22.302], [7.036, 10.134, 22.781], [3.536, 1.074, 24.309], [1.262, 1.645, 19.251], [5.278, 8.951, 19.98], [1.856, 3.34, 20.166], [5.287, 2.221, 23.883], [1.138, 7.66, 14.442], [7.341, 3.984, 14.241], [3.541, 8.766, 24.26], [3.293, 0.684, 18.648], [3.42, 4.744, 20.636], [1.789, 5.998, 22.493], [7.038, 6.325, 24.305], [0.248, 4.573, 20.64], [7.037, 4.884, 22.779], [1.788, 3.471, 22.298], [8.712, 4.382, 18.659], [5.29, 3.467, 22.296], [3.537, 10.133, 22.784], [10.222, 6.292, 17.004], [8.787, 8.718, 22.299], [9.829, 7.888, 13.82], [0.039, 6.325, 24.307], [5.286, 0.747, 22.495], [7.038, 1.076, 24.305], [1.744, 4.565, 18.542], [0.052, 0.443, 18.037], [3.09, 1.394, 16.862], [8.786, 2.222, 23.88], [3.539, 3.516, 24.254], [6.576, 2.322, 19.793], [1.79, 7.47, 23.885], [1.788, 0.748, 22.494], [0.037, 1.076, 24.307], [3.539, 6.323, 24.305], [6.213, 7.646, 18.77], [2.538, 3.838, 15.402], [4.909, 10.062, 18.39], [0.038, 10.135, 22.783], [3.538, 4.884, 22.779], [8.858, 9.087, 19.952], [9.827, 9.023, 18.163], [5.287, 3.668, 20.239], [3.218, 6.007, 18.788], [6.773, 5.032, 20.618], [0.138, 9.645, 20.664], [8.844, 6.951, 19.583], [5.288, 7.47, 23.881], [1.788, 2.221, 23.883], [0.037, 8.766, 24.258], [7.186, 5.929, 18.886], [3.467, 10.055, 20.62], [8.851, 0.624, 19.202], [8.788, 0.745, 22.492], [1.926, 8.679, 20.239], [5.286, 8.719, 22.296], [8.12, 2.418, 18.587], [7.033, 9.69, 20.621], [5.288, 5.996, 22.49], [3.739, 2.476, 19.506], [7.035, 8.767, 24.255], [3.828, 7.861, 14.437], [7.038, 3.518, 24.257], [1.303, 7.077, 19.158], [0.035, 3.518, 24.254], [0.037, 4.886, 22.78], [8.788, 7.47, 23.884], [8.788, 5.997, 22.493], [6.874, 2.501, 17.101], [10.337, 5.594, 18.981], [5.375, 1.569, 14.824], [9.579, 1.924, 17.011], [1.913, 9.661, 18.45], [9.358, 7.094, 11.987], [0.682, 10.303, 16.199], [7.858, 1.839, 15.12], [5.826, 4.777, 12.365], [4.573, 3.296, 16.548], [9.257, 4.521, 12.4], [1.122, 4.706, 12.861], [3.057, 6.252, 12.337], [2.671, 5.829, 14.579], [1.503, 1.784, 14.969], [2.823, 8.679, 12.534], [3.175, 0.753, 13.42], [1.016, 8.226, 16.847], [9.441, 5.901, 14.568], [3.129, 6.731, 16.937], [5.531, 7.631, 15.894], [5.112, 4.984, 18.519]]}, "run_times": ["melt and quench of 2 cells with the learned potential PET-MAD, 64 runs (164 atoms): 2,298 to 8,428 s each on 4 vCPUs (AMD EPYC, Intel Xeon).", "r²SCAN relaxation, 128 runs (164 atoms): 363 to 3,059 s each on 16 vCPUs (AMD EPYC, Intel Xeon).", "HSE06 single point, 4 runs (164 atoms): 1,008 to 1,417 s each on 16 vCPUs (AMD EPYC, Intel Xeon)."]}